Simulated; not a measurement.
{"material": "amorphous SiO₂/largely crystalline HfO₂ with an oxide layer of 75% Y and 25% La", "family": "dipole layers between amorphous silica and largely crystalline hafnia", "design": {"dopant": "Y", "codopant": "La", "share": 25}, "added_cations_1e14_per_cm2": {"La": 1.81, "Y": 5.44}, "method": "Learned potentials made this structure. NEP89 quenched the two films, and PET-MAD relaxed them, and then, with every mass set to 25 u, melted the middle of the stack at 5000 K, held it at 3200 K for 4.5 ps, cooled it to 1400 K in 9 ps and then to 100 K, and relaxed it. r²SCAN at 500 eV (PAW, Γ point, dipole correction) then relaxed it for up to 12 steps, towards 0.12 eV/Å. Atoms tagged 0 stayed where the potentials put them, and those tagged 2 moved as one body. The undoped stacks' and crystalline oxides' values were calculated beforehand in the DFT code, with the same PAW files. A threshold shift is the vacuum step of a blank, which is the same stack with a layer of HfO₂, less this stack's.", "check_against_measurements": "This method missed its check: for six elements, differences between mean shifts were 0.32 V off, where 0.25 was allowed and predicting no change gives 0.44. That supports a large change's direction, and not its size. The other quantities are unchecked. Measured with Y alone, in other stacks: −0.14 V for 0.1 nm of its oxide, and −0.22 V for 0.7 nm (Zheng et al., IEEE Transactions on Electron Devices, 2022).", "limits": "There is no silicon channel, gate metal or fixed charge, and the layer was put at the interface by hand. The potentials have no explicit long-range electrostatics. PET-MAD's energies favour large dipoles more than r²SCAN's do, so it probably exaggerates differences between layers. The slab's free faces can set its gap. The melt's height is fixed by an assumed volume for each oxide, which the added thickness mostly repeats.", "note": "This is one small glass. Its step scatters from glass to glass by 0.6 to 1.2 V, depending on the layer, so only the mean of many is a prediction. A state's shares are as the DFT code divides it among the atoms, and another division would give other shares.", "zero_of_the_shifts": "The blank only adds HfO₂ to HfO₂, which should shift nothing, yet its vacuum step lies 0.26 ± 0.05 V from that of the stack with no layer, for an unknown cause. So the zero of these shifts is unsure by about that much, and those from the blank were mostly more negative than the measured ones.", "threshold_shift_of_all_cells_V": {"mean": -0.357, "standard_error": 0.072, "cells": 128, "mean_from_the_stack_with_no_layer": -0.092}, "r2SCAN": {"vacuum_step_hafnia_less_silica_eV": -1.416, "slab_gap_eV": 3.269, "highest_filled_state_shares": {"O": 0.94, "Si": 0.01, "Hf": 0.01, "Y": 0.03, "La": 0.01}, "lowest_empty_state_shares": {"O": 0.39, "Si": 0.0, "Hf": 0.61, "Y": 0.0, "La": 0.0}, "threshold_shift_V": 0.45, "largest_force_left_eV_per_angstrom": 0.053, "dopants": {"La": {"effective_coordination_number": 5.26, "oxygen_bond_angstrom": 2.399, "share_of_its_oxygens_on_Si": 0.5, "share_of_its_oxygens_on_Hf": 0.5}, "Y": {"effective_coordination_number": 5.32, "oxygen_bond_angstrom": 2.276, "share_of_its_oxygens_on_Si": 0.58, "share_of_its_oxygens_on_Hf": 0.46}}, "Si_O_Si_bridges": 39, "oxygens_on_one_Si": 18, "O_O_bonds": 0}, "HSE06_on_that_structure": {"vacuum_step_hafnia_less_silica_eV": -1.555, "slab_gap_eV": 4.274}, "structure_from_the_learned_potentials": {"cell_angstrom": [10.5, 10.5, 29.0], "elements": "O Si Si Si O O O Si O O O O O O O Si O O Si Si O O Si O O Si O O Si O Si O Si O Si O O O Si O O O O O Si Si O O O Si O O O O Si O O Si O O O O O Si O Si O Si Si Si O O O O Hf O O O Hf Hf O Hf O Hf Hf O O Hf O O O O Hf O O O O Hf Hf O O O Hf O O Hf O O O O Hf O Hf Hf O O Hf Hf Hf O O O O O O O O O Hf O O Hf Hf Hf Hf O O O O Hf O O O O Y O O O O O Y O La O O La O Y O O Y O Y Y", "tags": "00010101100101010011101101110001011110000001000010010101011110101100010112121211111222221212111212222222112122211212121121221211112122121122211111111111111111111111", "positions_angstrom": [[7.743, 0.365, 5.463], [9.655, 6.299, 8.082], [7.18, 1.645, 6.338], [8.953, 5.985, 11.193], [1.966, 5.513, 5.665], [2.422, 3.298, 9.589], [10.245, 7.582, 7.296], [2.115, 9.53, 10.224], [2.174, 0.674, 10.655], [6.762, 8.245, 5.268], [7.498, 1.3, 7.916], [6.519, 5.456, 14.237], [8.402, 5.485, 7.431], [0.881, 7.515, 16.244], [0.429, 5.288, 8.003], [7.684, 4.574, 15.034], [3.124, 0.401, 6.689], [3.268, 7.054, 7.427], [0.276, 8.222, 12.386], [2.865, 7.062, 13.368], [8.091, 2.661, 11.663], [9.973, 4.476, 5.711], [4.494, 7.567, 10.924], [5.228, 0.383, 11.594], [5.882, 6.712, 7.256], [0.069, 2.45, 16.817], [7.433, 9.923, 12.701], [7.237, 10.075, 10.008], [1.796, 0.036, 7.559], [5.55, 1.588, 6.138], [4.544, 6.226, 8.014], [0.839, 8.837, 10.948], [3.195, 3.532, 8.106], [9.294, 6.502, 9.653], [9.676, 3.031, 11.797], [6.265, 9.315, 18.2], [10.202, 2.325, 13.146], [1.057, 1.199, 8.454], [6.973, 10.341, 8.465], [4.412, 6.795, 5.129], [4.245, 4.676, 7.631], [9.366, 8.758, 5.277], [4.045, 2.17, 8.214], [3.898, 6.669, 12.149], [7.913, 9.271, 5.857], [8.308, 4.665, 6.034], [7.144, 5.593, 5.23], [2.264, 9.379, 8.605], [4.776, 2.589, 13.542], [2.872, 6.86, 5.849], [5.365, 10.351, 8.107], [4.625, 6.596, 9.606], [7.734, 9.245, 7.506], [3.436, 8.799, 10.781], [6.051, 6.814, 5.644], [0.108, 2.433, 10.562], [7.751, 3.126, 6.008], [6.45, 9.856, 11.431], [0.205, 9.334, 13.518], [3.586, 8.097, 16.442], [2.986, 6.021, 14.58], [1.903, 3.441, 7.094], [5.882, 8.279, 11.364], [0.908, 4.65, 6.571], [9.12, 5.283, 14.976], [4.068, 8.941, 15.13], [0.64, 10.018, 6.588], [0.274, 8.526, 6.097], [4.538, 0.976, 7.256], [1.436, 1.981, 9.825], [1.712, 7.989, 5.459], [3.925, 4.31, 16.668], [8.79, 5.806, 18.13], [2.288, 5.817, 22.05], [10.122, 2.431, 19.75], [10.262, 2.322, 21.843], [5.369, 8.12, 14.641], [2.289, 9.318, 22.053], [4.926, 2.273, 19.716], [4.89, 5.706, 19.789], [7.429, 5.626, 11.514], [10.191, 5.814, 19.625], [0.984, 7.587, 19.914], [3.755, 9.316, 23.45], [6.419, 0.574, 22.348], [7.534, 2.325, 22.051], [5.007, 5.823, 21.866], [6.419, 7.571, 22.349], [7.558, 3.112, 14.286], [5.05, 0.57, 23.823], [8.844, 9.243, 17.819], [7.865, 4.074, 23.867], [10.049, 9.314, 19.588], [6.199, 4.08, 20.183], [1.037, 2.084, 18.163], [7.532, 9.323, 22.053], [3.312, 9.102, 18.84], [3.755, 2.316, 23.45], [9.012, 2.322, 23.431], [10.304, 7.572, 23.798], [7.864, 0.574, 23.866], [10.26, 5.821, 21.843], [3.754, 5.817, 23.448], [5.006, 9.322, 21.867], [3.472, 6.235, 18.499], [2.368, 0.464, 18.785], [2.607, 7.566, 23.866], [10.258, 1.192, 15.876], [2.607, 4.067, 23.866], [5.05, 7.568, 23.823], [1.175, 0.567, 22.331], [1.09, 5.653, 18.026], [2.064, 7.625, 17.921], [1.175, 4.067, 22.328], [6.264, 0.56, 20.155], [2.606, 0.566, 23.871], [7.536, 4.174, 18.44], [9.012, 5.821, 23.431], [2.54, 4.129, 18.025], [0.94, 4.056, 20.139], [10.305, 4.068, 23.799], [8.525, 9.431, 14.993], [10.302, 0.571, 23.799], [5.05, 4.07, 23.824], [8.929, 7.637, 19.838], [5.008, 2.324, 21.867], [9.006, 0.689, 19.468], [0.969, 9.553, 18.022], [5.021, 9.431, 19.808], [5.853, 7.573, 20.204], [2.29, 2.315, 22.052], [7.567, 7.542, 18.132], [1.174, 7.568, 22.328], [9.011, 9.321, 23.431], [7.476, 0.436, 18.039], [7.534, 5.822, 22.051], [7.192, 7.237, 16.265], [8.902, 4.037, 19.98], [7.865, 7.571, 23.865], [6.419, 4.072, 22.349], [10.26, 9.321, 21.843], [3.706, 3.955, 19.698], [0.956, 0.56, 20.237], [7.186, 0.967, 16.179], [8.578, 1.024, 14.037], [9.375, 7.343, 12.14], [6.429, 2.327, 18.307], [6.191, 5.85, 18.288], [9.24, 2.882, 17.709], [3.643, 1.922, 18.013], [7.448, 7.923, 14.041], [9.87, 4.689, 11.64], [3.571, 0.848, 12.905], [1.289, 6.985, 12.893], [4.118, 0.063, 15.175], [5.281, 2.289, 15.9], [3.746, 0.644, 20.217], [6.488, 3.852, 12.474], [6.949, 4.248, 16.453], [1.03, 3.635, 16.255], [0.738, 5.598, 15.269], [3.051, 8.651, 13.821], [10.384, 9.422, 15.86], [5.116, 6.184, 16.025]]}, "structure_after_r2SCAN": {"cell_angstrom": [10.5, 10.5, 29.0], "elements": "O Si Si Si O O O Si O O O O O O O Si O O Si Si O O Si O O Si O O Si O Si O Si O Si O O O Si O O O O O Si Si O O O Si O O O O Si O O Si O O O O O Si O Si O Si Si Si O O O O Hf O O O Hf Hf O Hf O Hf Hf O O Hf O O O O Hf O O O O Hf Hf O O O Hf O O Hf O O O O Hf O Hf Hf O O Hf Hf Hf O O O O O O O O O Hf O O Hf Hf Hf Hf O O O O Hf O O O O Y O O O O O Y O La O O La O Y O O Y O Y Y", "tags": "00010101100101010011101101110001011110000001000010010101011110101100010112121211111222221212111212222222112122211212121121221211112122121122211111111111111111111111", "positions_angstrom": [[7.743, 0.365, 5.463], [9.655, 6.299, 8.082], [7.18, 1.645, 6.338], [9.093, 6.085, 11.173], [1.966, 5.513, 5.665], [2.46, 3.312, 9.593], [10.245, 7.582, 7.296], [2.231, 9.547, 10.206], [2.239, 0.693, 10.63], [6.762, 8.245, 5.268], [7.498, 1.3, 7.916], [6.804, 5.549, 14.135], [8.402, 5.485, 7.431], [1.277, 7.656, 16.099], [0.429, 5.288, 8.003], [8.03, 4.643, 14.79], [3.124, 0.401, 6.689], [3.268, 7.054, 7.427], [0.521, 8.242, 12.34], [3.113, 7.125, 13.334], [8.136, 2.867, 11.391], [9.973, 4.476, 5.711], [4.634, 7.617, 10.875], [5.338, 0.412, 11.602], [5.882, 6.712, 7.256], [0.601, 2.535, 16.559], [7.606, 9.966, 12.634], [7.319, 10.134, 9.99], [1.796, 0.036, 7.559], [5.55, 1.588, 6.138], [4.544, 6.226, 8.014], [0.982, 8.776, 10.864], [3.195, 3.532, 8.106], [9.343, 6.597, 9.632], [9.714, 3.132, 11.649], [6.767, 9.466, 17.911], [10.222, 2.395, 12.983], [1.057, 1.199, 8.454], [6.973, 10.341, 8.465], [4.412, 6.795, 5.129], [4.245, 4.676, 7.631], [9.366, 8.758, 5.277], [4.045, 2.17, 8.214], [4.091, 6.693, 12.097], [7.913, 9.271, 5.857], [8.308, 4.665, 6.034], [7.144, 5.593, 5.23], [2.264, 9.379, 8.605], [4.949, 2.771, 13.419], [2.872, 6.86, 5.849], [5.365, 10.351, 8.107], [4.695, 6.607, 9.586], [7.734, 9.245, 7.506], [3.576, 8.844, 10.723], [6.051, 6.814, 5.644], [0.136, 2.479, 10.456], [7.751, 3.126, 6.008], [6.561, 9.895, 11.416], [0.566, 9.435, 13.379], [4.027, 8.237, 16.27], [3.272, 6.117, 14.559], [1.903, 3.441, 7.094], [6.022, 8.326, 11.28], [0.908, 4.65, 6.571], [9.458, 5.354, 14.679], [4.449, 9.054, 14.924], [0.64, 10.018, 6.588], [0.274, 8.526, 6.097], [4.538, 0.976, 7.256], [1.474, 1.987, 9.8], [1.712, 7.989, 5.459], [4.456, 4.393, 16.478], [9.307, 5.942, 17.877], [2.912, 5.941, 21.764], [10.71, 2.549, 19.477], [10.885, 2.446, 21.558], [5.726, 8.224, 14.426], [2.912, 9.442, 21.767], [5.492, 2.386, 19.452], [5.432, 5.805, 19.526], [7.568, 5.813, 11.525], [10.725, 5.936, 19.355], [1.553, 7.694, 19.666], [4.378, 9.44, 23.165], [7.042, 0.697, 22.063], [8.158, 2.448, 21.765], [5.63, 5.946, 21.581], [7.042, 7.695, 22.063], [7.754, 3.195, 14.051], [5.673, 0.694, 23.537], [9.348, 9.361, 17.621], [8.488, 4.197, 23.582], [10.605, 9.443, 19.336], [6.781, 4.206, 19.927], [1.594, 2.174, 17.884], [8.155, 9.447, 21.768], [3.838, 9.188, 18.65], [4.378, 2.44, 23.165], [9.635, 2.446, 23.146], [10.927, 7.696, 23.512], [8.487, 0.698, 23.58], [10.883, 5.945, 21.558], [4.377, 5.94, 23.163], [5.63, 9.446, 21.582], [3.977, 6.33, 18.26], [2.944, 0.56, 18.524], [3.23, 7.69, 23.581], [10.756, 1.275, 15.644], [3.23, 4.191, 23.581], [5.673, 7.692, 23.538], [1.798, 0.691, 22.046], [1.585, 5.742, 17.728], [2.562, 7.745, 17.691], [1.798, 4.19, 22.043], [6.855, 0.661, 19.884], [3.23, 0.69, 23.586], [8.09, 4.284, 18.192], [9.635, 5.944, 23.145], [3.056, 4.237, 17.816], [1.562, 4.164, 19.836], [10.928, 4.192, 23.514], [8.928, 9.456, 14.84], [10.925, 0.695, 23.513], [5.673, 4.194, 23.539], [9.508, 7.743, 19.598], [5.631, 2.447, 21.582], [9.582, 0.823, 19.231], [1.504, 9.682, 17.785], [5.577, 9.544, 19.534], [6.488, 7.694, 19.888], [2.913, 2.439, 21.767], [8.044, 7.659, 17.936], [1.797, 7.692, 22.043], [9.634, 9.445, 23.145], [8.016, 0.554, 17.818], [8.157, 5.946, 21.766], [7.58, 7.356, 16.095], [9.501, 4.168, 19.724], [8.488, 7.695, 23.58], [7.042, 4.196, 22.064], [10.883, 9.445, 21.558], [4.289, 4.06, 19.444], [1.547, 0.693, 19.97], [7.677, 1.083, 15.962], [8.79, 1.011, 13.926], [9.596, 7.399, 12.145], [6.992, 2.435, 18.081], [6.704, 5.927, 18.038], [9.8, 3.001, 17.469], [4.204, 2.019, 17.765], [7.808, 7.96, 13.888], [10.002, 4.775, 11.534], [3.686, 1.058, 12.849], [1.528, 7.023, 12.884], [4.466, 0.175, 14.991], [5.729, 2.429, 15.69], [4.331, 0.754, 19.955], [6.588, 3.993, 12.32], [7.464, 4.299, 16.267], [1.538, 3.714, 15.971], [1.042, 5.715, 15.21], [3.336, 8.722, 13.723], [10.82, 9.537, 15.65], [5.509, 6.326, 15.886]]}, "run_times": ["melt and quench of 2 cells with the learned potential PET-MAD, 64 runs (164 atoms): 2,254 to 5,238 s each on 4 vCPUs (AMD EPYC, Intel Xeon).", "r²SCAN relaxation, 128 runs (164 atoms): 128 to 759 s each on 16 vCPUs (AMD EPYC, Intel Xeon).", "HSE06 single point, 4 runs (164 atoms): 476 to 512 s each on 16 vCPUs (AMD EPYC)."]}